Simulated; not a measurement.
{"formula": "YPdP", "space_group": "P2_1/m", "property": "relaxed structure and formation energy", "method": {"name": "r²SCAN", "program": "dft", "known_error": "On compounds other than oxides and halides in our tests, it missed measured formation enthalpies by 0.06 eV per atom and volumes by 1.6% on average. Its competing phases and elements may have used any of our builds. Put on one zero, their energies agreed within 0.13 meV per atom in nine of ten, but about one magnetic run in fifty ended in another state."}, "notes": ["A learned potential took the relaxation's first steps, and DFT finished it. No distortion of lower symmetry was looked for, except any that an order of spins or orbitals brings, so the crystal may be unstable against one.", "The hull is built from a list of measured and predicted phases of these elements, in the same method. Most of those were relaxed by a learned potential and then loosely by DFT, which in a few left the potential's cell as it was.", "In our tests the cohesive energies of 22 transition metals missed by 0.4 eV per atom on average, and a compound carries its elements' errors in proportion.", "The states at the Fermi level are averaged over about 0.1 eV.", "A label such as Y1 counts that element's sites, in the structure's order.", "The formation energy is relative to hcp Y (ferromagnetic in r²SCAN, unlike the real metal; the moments lower that metal by about 40 meV per Y atom), fcc Pd (ferromagnetic in r²SCAN, unlike the real metal; the moments lower that metal by about 10 meV per Pd atom) and black P (measured enthalpies usually start from red P or else from white P, which lies higher)."], "caution": "Some of these results are doubtful; see the notes after them.", "values": {"formation_energy_eV_per_atom": -1.37, "energy_above_hull_meV_per_atom": 18, "cohesive_energy_eV_per_atom": 5.24, "band_gap_eV": 0.0, "states_at_fermi_level_per_eV_per_atom": 0.11, "unenhanced_sommerfeld_coefficient_mJ_per_K2_per_mol_of_atoms": 0.27, "density_g_per_cm3": 6.99, "volume_Å3_per_atom": 17.91, "magnetic_order": "none", "dimensions_of_bonding": 3, "is_polar": false, "nearest_neighbours_Å": {"Pd–P": 2.52, "Y–P": 2.81}, "neighbours": {"Y1": "5 P (2 at 2.84, 1 at 2.85 and 2 at 2.88 Å), 5 Pd (2 at 3.03, 2 at 3.13 and 1 at 3.25 Å) and 5 Y at 3.54 to 3.62 Å", "Y2": "5 P (2 at 2.84, 1 at 2.85 and 2 at 2.89 Å), 6 Pd at 3.03 to 3.35 Å and 4 Y (2 at 3.55, 1 at 3.59 and 1 at 3.62 Å)", "Y3": "5 P (1 at 2.81 and 4 at 2.89 Å), 7 Pd at 3.04 to 3.23 Å and 3 Y (1 at 3.55 and 2 at 3.59 Å)", "Pd1": "4 P (1 at 2.58, 2 at 2.59 and 1 at 2.63 Å), 1 Pd at 2.93 Å and 7 Y at 3.03 to 3.35 Å [PdP₄ tetrahedron, angles 98 to 116°]", "Pd2": "4 P (1 at 2.52, 2 at 2.66 and 1 at 2.72 Å), 3 Pd (1 at 2.93 and 2 at 2.95 Å) and 5 Y (2 at 3.03, 1 at 3.04 and 2 at 3.10 Å) [PdP₄ tetrahedron, angles 98 to 118°]", "Pd3": "4 P (3 at 2.56 and 1 at 2.75 Å), 2 Pd at 3.03 Å and 6 Y at 3.04 to 3.25 Å [PdP₄ tetrahedron, angles 98 to 117°]", "P1": "4 Pd (2 at 2.56, 1 at 2.63 and 1 at 2.75 Å) and 5 Y (2 at 2.84, 1 at 2.85 and 2 at 2.89 Å)", "P2": "5 Pd (2 at 2.59, 2 at 2.66 and 1 at 2.72 Å) and 4 Y (1 at 2.81, 2 at 2.84 and 1 at 2.85 Å)", "P3": "3 Pd (1 at 2.52, 1 at 2.56 and 1 at 2.58 Å) and 6 Y (2 at 2.88 and 4 at 2.89 Å) [PPd₃Y₆ tricapped trigonal prism]"}, "lowest_mixture_of_other_formulas": [{"formula": "YP", "space_group": "Fm-3m", "share_of_atoms": 0.521, "formation_energy_eV_per_atom": -1.872, "structure_is_from": "the Materials Project"}, {"formula": "Y3Pd20P6", "space_group": "Fm-3m", "share_of_atoms": 0.302, "formation_energy_eV_per_atom": -0.766, "structure_is_by_analogy": true}, {"formula": "Y4Pd12P", "space_group": "Im-3m", "share_of_atoms": 0.177, "formation_energy_eV_per_atom": -0.929, "structure_is_from": "Alexandria"}], "energy_above_that_mixture_meV_per_atom": 1}, "structure": {"cell": {"a": 6.862, "b": 4.012, "c": 11.715, "beta": 90.63}, "sites": [["Y", "2e", 0.0313, 0.25, 0.1231], ["Y", "2e", 0.1662, 0.25, 0.4224], ["Y", "2e", 0.5354, 0.25, 0.2074], ["Pd", "2e", 0.1254, 0.25, 0.7067], ["Pd", "2e", 0.5036, 0.25, 0.5923], ["Pd", "2e", 0.6483, 0.25, 0.9575], ["P", "2e", 0.2529, 0.25, 0.9192], ["P", "2e", 0.7512, 0.25, 0.4123], ["P", "2e", 0.7581, 0.25, 0.7496]], "relaxed_in": "r²SCAN", "before_relaxation": {"source": "a calculated one from the Alexandria database", "space_group": "P2_1/m", "cell": {"a": 6.867, "b": 4.025, "c": 11.757, "beta": 90.52}, "sites": [["Y", "2e", 0.0312, 0.25, 0.1226], ["Y", "2e", 0.1634, 0.25, 0.4215], ["Y", "2e", 0.5346, 0.25, 0.2082], ["Pd", "2e", 0.1272, 0.25, 0.7055], ["Pd", "2e", 0.5038, 0.25, 0.5917], ["Pd", "2e", 0.6474, 0.25, 0.9582], ["P", "2e", 0.2538, 0.25, 0.9183], ["P", "2e", 0.7482, 0.25, 0.4137], ["P", "2e", 0.7596, 0.25, 0.7498]]}}, "notes_on_the_results": {"notes": ["Through its 5 P, Y1 shares edges with 7 Y and 5 Pd, and corners with 8 Y (Y–P–Y 135 to 139°) and 8 Pd. Through its 5 P, Y2 shares edges with 6 Y and 6 Pd, and corners with 7 Y (Y–P–Y 124 to 139°) and 9 Pd. Through its 5 P, Y3 shares edges with 5 Y and 7 Pd, and corners with 11 Y (Y–P–Y 124 to 138°) and 5 Pd. Through its 4 P, Pd1 shares edges with 7 Y and 1 Pd, and corners with 5 Y and 11 Pd (Pd–P–Pd 101 to 142°). Through its 4 P, Pd2 shares edges with 5 Y and 3 Pd, and corners with 8 Y and 8 Pd (Pd–P–Pd 98 to 142°). Through its 4 P, Pd3 shares edges with 6 Y and 2 Pd, and corners with 9 Y and 7 Pd (Pd–P–Pd 103 to 128°).", "The crystal lies 18 meV per atom above another structure of this formula, one built by analogy with a form of YNiP, in space group P6_3/mmc. That structure has a formation energy of −1.387 eV per atom and 18.8 Å³ per atom, and is listed with 12 atoms in its primitive cell. On its own mesh of k-points, that structure's gap is zero in r²SCAN.", "No lower state came from starting with parallel spins.", "It has no gap, as the valence and conduction bands overlap, by at least 0.29 eV."]}, "run_times": {"relaxation_and_ground_state": ["The learned potential PET-MAD, first guess at the structure, which DFT may not use (18 atoms): 8 s on 4 vCPUs (AMD EPYC).", "r²SCAN single point (18 atoms, 30 k-points, spin-polarised): 28 s on 4 vCPUs (Intel Xeon).", "r²SCAN single point, 4 runs (18 atoms): from 7 s (270 k-points) to 19 s (135 k-points, spin-polarised, light settings) on 16 vCPUs, summing to 45 s.", "r²SCAN relaxation (18 atoms, 120 k-points, 5 steps): 10 s on 16 vCPUs (AMD EPYC).", "r²SCAN single point with band energies, 3 runs (18 atoms, 144 k-points): from 7 s (bands at 30 k-points) to 21 s (bands at 207 k-points) on 16 vCPUs, summing to 44 s.", "Together these used 29 vCPU-minutes."]}}